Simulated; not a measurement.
{"formula": "La2Sc3Sn4", "space_group": "P2_1/c", "property": "plasma frequency and Fermi velocity", "method": {"name": "r²SCAN", "program": "The DFT code and BoltzTraP2 26.3.1", "known_error": "In our tests on 28 metals, its plasma frequencies missed the measured ones by 13% in the median and were mostly too high, most of all in the magnets Fe and FeSn, at 1.7 and 2.6 times the measured."}, "notes": ["BoltzTraP2 interpolated the bands from 344 irreducible k-points. The sums over the Fermi surface are at 300 K, without spin–orbit coupling. The plasma frequency is Drude's, unscreened. All electrons are taken to have one mean free path λ, which isn't calculated. Correlations that make electrons heavier are left out."], "values": {"plasma_frequency_eV": 1.75, "rms_fermi_velocity_1e5_m_per_s": 2.34, "resistivity_times_mean_free_path_1e-16_ohm_m2": 39.8, "lowest_plasma_frequency_eV": 1.31, "highest_plasma_frequency_eV": 2.02, "resistivity_times_mean_free_path_along_best_axis_1e-16_ohm_m2": 32.0, "resistivity_times_mean_free_path_along_worst_axis_1e-16_ohm_m2": 62.2}, "structure": {"cell": {"a": 8.095, "b": 8.102, "c": 7.933, "beta": 110.35}, "sites": [["La", "4e", 0.3083, 0.1748, 0.4399], ["Sc", "2a", 0, 0, 0], ["Sc", "4e", 0.2476, 0.6602, 0.2535], ["Sn", "4e", 0, 0.1366, 0.639], ["Sn", "4e", 0.4108, 0.5474, 0.6473]], "relaxed_in": "r²SCAN", "starting_structure": "a calculated one from the Alexandria database"}, "ground_state": {"method": "r²SCAN", "program": "dft", "energy_above_hull_meV_per_atom": 0, "magnetic_order": "none"}, "notes_on_the_results": {"notes": ["The plasma frequency is 2.02 eV at 2° from [10−1], 1.85 along b and 1.31 along [101], with a root mean square of 1.75. On their own k-mesh, these sums have 0.58 states per eV and atom at the Fermi level.", "The resistivity times λ is 32.0 × 10⁻¹⁶ Ω m² at 2° from [10−1], 35.6 along b and 62.2 at 4° from [101], with a harmonic mean of 39.8."]}, "run_times": {"this_property": ["r²SCAN single point with band energies, 5 runs (18 atoms, 90 k-points): from 27 s (bands at 52 k-points) to 92 s (bands at 320 k-points) on 16 vCPUs (AMD EPYC), summing to 5.3 min.", "BoltzTraP2, band interpolation and Boltzmann transport, 3 runs (18 atoms, 8 bands): from 3 s (52 irreducible k-points) to 4 s (344 irreducible k-points) on 4 vCPUs (Intel Xeon), summing to 10 s.", "Together these used 85 vCPU-minutes."]}}